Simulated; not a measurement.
{"formula": "C12H12B2N4", "space_group": "P2_1/c", "property": "orbital make-up of the electronic states", "method": {"name": "r²SCAN+rVV10, with Löwdin's projections of the states", "program": "our DFT code", "known_error": "In our tests on 61 crystals, our DFT code and VASP agreed within 0.05 eV on a centre and 1 point on a share nine times in ten, but another choice of orbitals often changes a share by 10 to 60% of itself, and typically moves a centre by 0.1 eV, or by 0.3 for an early metal's d and 0.7 for a metal's p."}, "notes": ["Our DFT code projects the states on free atoms' orbitals, made orthogonal by Löwdin's method, and our own script averages over energy, so counts and shares are approximate.", "A shell's centre is the mean energy of the middle 80% of its filled states, over all its element's atoms, and its marks are the means around their 10% and 90% points. Its count includes its share of the bonds, so a formally empty shell has one too.", "Energies are from the valence-band top, and states are counted down to −12 eV. A shell may have gaps between its marks, so its centre is a mean and needn't be a level. Weight in a distant band can pull a mark far out, and the centre too.", "The shares of the highest filled and the lowest empty state are means over any states that are degenerate with them. Those within 0.3 eV can differ, since a flatter band nearby can outweigh that state.", "The rest of the states lies in shells that aren't named, such as most elements' outer s, or in no orbital, as between the atoms.", "The remaining notes are on the crystal's structure and ground state.", "In a crystal of molecules, the gap in r²SCAN+rVV10 was typically 35 to 45% narrower than by G₀W₀ in our tests."], "caution": "Some of these results are doubtful; see the notes after them.", "structure": {"cell": {"a": 5.653, "b": 7.31, "c": 13.194, "beta": 90.01}, "sites": [["C", "4e", 0.0165, 0.1567, 0.2466], ["C", "4e", 0.038, 0.1282, 0.1424], ["C", "4e", 0.197, 0.0943, 0.3089], ["C", "4e", 0.2362, 0.0402, 0.1018], ["C", "4e", 0.3985, 0.0071, 0.2678], ["C", "4e", 0.4193, 0.5206, 0.664], ["H", "4e", 0.103, 0.676, 0.4068], ["H", "4e", 0.1373, 0.7243, 0.2219], ["H", "4e", 0.0984, 0.1574, 0.4574], ["H", "4e", 0.2495, 0.0205, 0.0205], ["H", "4e", 0.3036, 0.111, 0.6663], ["H", "4e", 0.4277, 0.0901, 0.867], ["B", "4e", 0.4437, 0.014, 0.4419], ["N", "4e", 0.2223, 0.0986, 0.4132], ["N", "4e", 0.4546, 0.041, 0.6532]], "relaxed_in": "r²SCAN+rVV10", "starting_structure": "a measured one from the Crystallography Open Database"}, "values": {"filled_shells": {"C 2p": {"electrons_per_atom": 2.8, "centre_eV": -4.91, "lower_mark_eV": -9.5, "upper_mark_eV": -0.8}, "H 1s": {"electrons_per_atom": 0.6, "centre_eV": -6.49, "lower_mark_eV": -10.4, "upper_mark_eV": -3.6}, "B 2p": {"electrons_per_atom": 1.8, "centre_eV": -3.81, "lower_mark_eV": -7.6, "upper_mark_eV": -0.6}, "N 2p": {"electrons_per_atom": 4.0, "centre_eV": -5.66, "lower_mark_eV": -9.9, "upper_mark_eV": -1.4}}, "shares_within_0.3_eV_of_the_valence_band_top_percent": {"C 2p": 66, "N 2p": 25, "B 2p": 9, "the rest": 1}, "shares_within_0.3_eV_of_the_conduction_band_bottom_percent": {"C 2p": 49, "B 2p": 35, "N 2p": 10, "H 1s": 1, "the rest": 5}, "shares_of_the_highest_filled_state_percent": {"C 2p": 65, "N 2p": 25, "B 2p": 9, "the rest": 1}, "shares_of_the_lowest_empty_state_percent": {"C 2p": 45, "B 2p": 38, "N 2p": 11, "H 1s": 1, "the rest": 5}}, "ground_state": {"method": "r²SCAN+rVV10", "program": "our DFT code", "energy_above_hull_meV_per_atom": 190, "magnetic_order": "none"}, "notes_on_the_results": {"notes": ["What a shell has below the lowest energy that is counted, as in the 2s bands of N, O and F, is left out, so its count can be short. That limit may run through a band here, so the marks and centres of H 1s may depend on it."]}, "run_times": {"this_property": ["Our DFT code, r²SCAN+rVV10 single point with density of states (60 atoms, 60 k-points, 400-point k-mesh for the density of states): 86 s on 16 vCPUs (AMD EPYC)."]}}